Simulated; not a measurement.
{"subject": "Diffusion of one Pd adatom on bare TiN(111), ending in Ti", "series": ["Adatoms on bare TiN(111), ending in Ti, in which the adatom changes", "Pd adatoms on bare faces of compounds and semiconductors, in which the substrate changes"], "substrate": "The cell has Ti₄₈N₃₆O₁₂ and one adatom, in 10.35 × 10.35 Å at 120°, and is 23.7 Å high. The slab was cut from the bulk crystal, with 7 atomic layers, of which 4 are Ti. The lowest 3 are held at the bulk's places. A held layer of O covers its back. Its lattice constants are r²SCAN+rVV10's. This slab's lowest state is magnetic in r²SCAN+rVV10, and more weakly so in RPBE, which wasn't checked against a measurement. In rev-vdW-DF2 the slab's moments of over 0.3 μB are all parallel. The clean slab was relaxed in each semilocal method, also from one random shake, which found nothing lower by over 0.02 eV.", "method": {"rev-vdW-DF2": "Plane-wave PAW in the DFT code, with a cutoff of 510 eV (the middle of a smooth one), 3 × 3 k-points centred on Γ, Gaussian smearing of 0.15 eV extrapolated to zero, and a dipole correction. Spin is collinear, with a free moment. Each site and saddle is converged to 0.03 eV/Å on DFT's own forces, and each saddle's DFT curvature along its path is negative or nearly zero, unless a doubt says otherwise. Forces had an SCF tolerance of 1e-6 eV an atom, which is looser than the default. Each energy had the default, and the program's search for lower electronic states. In a magnetic slab that search keeps the order of the slab's moments.", "r²SCAN+rVV10": "Converged in the same way in the same cell, with a cutoff of 570 eV. Its points began at rev-vdW-DF2's, and it had no search of its own for other sites or paths.", "RPBE": "Converged in the same way in the same cell, with a cutoff of 510 eV. Its points began at rev-vdW-DF2's, and it had no search of its own for other sites or paths.", "search": "The learned potential PET-MAD-S v1.6.0, corrected to this case's 16 rev-vdW-DF2 points, proposed the structures. From 6 unlike places it found 2 sites and traced 2 paths between sites. Exchange with the surface's atoms isn't covered. Every energy here is DFT's, but which sites a saddle joins, and the stability of each point in other directions, rest on that corrected potential.", "left_out": "The energies have no zero-point or thermal part, and no spin–orbit coupling. The cell is neutral, and the surface has no defects but those named."}, "known_errors": ["Against 87 measured barriers on flat faces, mostly of metals, r²SCAN+rVV10's median error is 26% (0.08 eV), more often too high than too low, which misses our mark of 20%. Between cases that share an adatom or a substrate and differ by over 0.1 eV, it has the right order in 169 of 186 pairs, with a mean error of 47% of the mean difference. The measurements have errors too, and those of different laboratories sometimes differ severalfold. Only 9 of them aren't on metals (Ge(001), Si(001), TiO2(110), graphene), and there the median error is 31% (0.09 eV), or 26% in PBEsol.", "Against 26 measured adsorption energies of metal atoms, nearly all on metals, r²SCAN+rVV10's median error is 26% (0.53 eV; always guessing the measured median gives 15%), and it binds too strongly in 21. That misses our mark of 10%.", "A harder search from other starts, begun on another potential, was made for 19 random cases of this sort (4 slower ones, on the less symmetric faces above all, had not ended, and may do worse). It changed 1 of 18 barriers by over 0.03 eV (+0.12 eV), and 3 more had a value in only one of the searches. Rearranged structures are only met by chance, and it met one over 0.1 eV below the usual search's lowest in 4 of those cases. In one its lowest site was 0.1 eV (3%) lower.", "Thicker or wider slabs of this sort weren't tried with an adatom."], "meanings": "An adsorption energy is from the clean slab and the free atom, and is negative where the atom binds. A barrier for hopping is the highest saddle on the lowest route that was found from the adatom's lowest site to a copy of it, less that site's energy. A structure counts as rearranged, and not as a site, if an atom of the slab has left its place, or if the adatom lies over 2 Å below where it would touch the slab from above (by covalent radii).", "doubts": ["Some of these results are doubtful; see the notes after them."], "energies_eV": {"barrier for hopping, in the easiest direction": {"rev-vdW-DF2": 0.152, "r²SCAN+rVV10": 0.135, "RPBE": 0.115}, "adsorption energy": {"rev-vdW-DF2": -4.763, "r²SCAN+rVV10": -5.008, "RPBE": -3.991}}, "agreement_between_methods": ["The barrier for hopping spans 0.037 eV among these 3 methods, or 28% of their mean size.", "The adsorption energy spans 1.017 eV among these 3 methods, or 22% of their mean size.", "They agree on the sign of each energy that more than one of them gives."], "rates_per_second": {"about": "At 25, 100, 250 and 400 °C, for crossing one copy of that saddle from the site that its barrier counts from, by transition-state theory with no tunnelling or recrossing. Every method takes rev-vdW-DF2's prefactors, which treat the adatom alone, on a held slab, as a quantum harmonic oscillator. The prefactors haven't been checked against measurements, and an error of 0.1 eV in a barrier changes a rate 49-fold at 25 °C and 5.6-fold at 400 °C.", "hopping, in the easiest direction": {"prefactor": "1.5e12, 1.5e12, 1.5e12, 1.5e12 (from vibrations of 1.9, 1.9 and 4.9 THz at the site, and 2.4 and 4.9 THz across the saddle)", "note": "The barrier is under 3 kT from 250 °C in r²SCAN+rVV10 and RPBE, and from 400 °C in rev-vdW-DF2. The motion is then no longer by separate hops, and the rate is only a scale.", "rev-vdW-DF2": "4.0e9, 1.3e10, 5.1e10, 1.1e11", "r²SCAN+rVV10": "7.7e9, 2.2e10, 7.4e10, 1.4e11", "RPBE": "1.7e10, 4.1e10, 1.2e11, 2.0e11", "fastest_over_slowest": "4.2, 3.2, 2.3, 1.9"}}, "routes_in_rev-vdW-DF2": {"barrier for hopping, in the easiest direction": "Routes of this height span the whole plane. On the corrected potential one of them has 2 moves, of 1.7 and 1.7 Å, and advances by (-2.6, 1.5) Å."}, "sites_and_saddles_in_rev-vdW-DF2": {"lowest site": {"nearest_neighbours_A": "1 Ti at 2.55, 2 Ti at 2.56", "height_over_the_clean_slab's_outermost_atom_A": 1.92, "most_displaced_atom_of_the_slab": "Ti, by 0.03 Å", "adatom's_Bader_charge_e": -0.97, "adatom's_Hirshfeld_moment_muB_along_the_top_layer's": 0.07, "change_in_the_work_function_eV": -0.13, "atoms_around_the_adatom_A": "Pd 0.00 0.00 0.00; Ti 0.85 -1.47 -1.91; Ti 0.85 1.48 -1.90; Ti -1.71 0.00 -1.90; N 1.72 0.00 -3.03; N -0.87 -1.49 -3.03; N -0.87 1.50 -3.03; Ti 3.45 0.00 -1.91; Ti -1.73 -2.98 -1.91; Ti -1.73 2.99 -1.91"}, "saddle of the hop": {"energy_over_the_lowest_site_eV": 0.152, "nearest_neighbours_A": "2 Ti at 2.46", "height_over_the_clean_slab's_outermost_atom_A": 1.93, "most_displaced_atom_of_the_slab": "Ti, by 0.06 Å", "adatom's_Bader_charge_e": -0.94, "adatom's_Hirshfeld_moment_muB_along_the_top_layer's": 0.09, "change_in_the_work_function_eV": -0.13, "adatom's_rough_share_of_the_motion_along_the_path": 0.98, "atoms_around_the_adatom_A": "Pd 0.00 0.00 0.00; Ti -1.27 0.79 -1.95; Ti 1.33 -0.71 -1.95; Ti -1.24 -2.16 -1.89; N -0.40 -0.71 -3.08; Ti 1.31 2.25 -1.89; N -0.40 2.28 -3.04; N 2.19 0.79 -3.04"}, "other site 1": {"energy_over_the_lowest_site_eV": 0.049, "nearest_neighbours_A": "2 Ti at 2.55, 1 Ti at 2.56", "height_over_the_clean_slab's_outermost_atom_A": 1.91, "most_displaced_atom_of_the_slab": "N, by 0.06 Å", "adatom's_Bader_charge_e": -0.93, "adatom's_Hirshfeld_moment_muB_along_the_top_layer's": 0.09, "change_in_the_work_function_eV": -0.11, "atoms_around_the_adatom_A": "Pd 0.00 0.00 0.00; Ti -0.84 -1.48 -1.90; Ti -0.84 1.48 -1.90; Ti 1.72 0.00 -1.90; N 0.02 0.00 -3.07; Ti -3.43 0.00 -1.90; Ti 1.74 -2.99 -1.90; Ti 1.74 2.99 -1.90"}}, "clean_surface": {"work_function_eV": {"rev-vdW-DF2": 4.71, "r²SCAN+rVV10": 4.57, "RPBE": 4.34}, "top_layer's_d_band_centre_from_the_Fermi_level_eV": {"rev-vdW-DF2": {"Ti": 1.06}}, "largest_Hirshfeld_moment_of_an_atom_muB": {"rev-vdW-DF2": 0.62, "r²SCAN+rVV10": 0.79, "RPBE": 0.7}}, "free_atom": {"moment_muB": {"rev-vdW-DF2": 0.0, "r²SCAN+rVV10": 0.0, "RPBE": 0.0}}, "notes_on_the_results": {"doubts": ["For the lowest site and other site 1, the program warned in rev-vdW-DF2 that it couldn't confirm the electronic state as the lowest.", "For the saddle of the hop and other site 1, the program warned in r²SCAN+rVV10 that it couldn't confirm the electronic state as the lowest.", "For the lowest site, saddle of the hop and other site 1, the program warned in RPBE that it couldn't confirm the electronic state as the lowest."]}, "run_times": ["r²SCAN+rVV10 relaxation of a clean slab (96 atoms): 1,383 s on 16 vCPUs (AMD EPYC).", "rev-vdW-DF2 relaxation of a clean slab, 2 runs (96 atoms): 55 to 459 s each on 16 vCPUs (AMD EPYC).", "search for sites and paths on the learned potential PET-MAD-S v1.6.0 (97 atoms): 133 s on 8 vCPUs (AMD EPYC).", "rev-vdW-DF2 single points that steer the search in the DFT code, 2 runs (97 atoms): 225 to 261 s each on 16 vCPUs (AMD EPYC, Intel Xeon).", "search for sites and paths on the learned potential PET-MAD-S v1.6.0, corrected to the DFT points so far, 2 runs (97 atoms): 132 to 194 s each on 8 vCPUs (AMD EPYC).", "rev-vdW-DF2 points that settle a minimum, and its search for lower states, in the DFT code, 2 runs (97 atoms): 1,026 to 1,934 s each on 16 vCPUs (Intel Xeon).", "rev-vdW-DF2 points that settle a saddle, and its search for lower states, in the DFT code (97 atoms): 1,321 s on 16 vCPUs (AMD EPYC).", "rev-vdW-DF2 single point of a clean slab, with the search for lower states, in the DFT code (96 atoms): 538 s on 16 vCPUs (AMD EPYC).", "rev-vdW-DF2 states of a free atom in the DFT code (1 atoms): 38 s on 8 vCPUs (AMD EPYC).", "rev-vdW-DF2 single points for the adatom's vibrations in the DFT code, 2 runs (97 atoms): 561 to 683 s each on 16 vCPUs (AMD EPYC, Intel Xeon).", "r²SCAN+rVV10 single point of a clean slab, with the search for lower states, in the DFT code (96 atoms): 1,180 s on 16 vCPUs (AMD EPYC).", "r²SCAN+rVV10 states of a free atom in the DFT code (1 atoms): 141 s on 8 vCPUs (AMD EPYC).", "r²SCAN+rVV10 points that settle a minimum, and its search for lower states, in the DFT code, 2 runs (97 atoms): 1,005 to 4,823 s each on 32 vCPUs (AMD EPYC, Intel Xeon).", "r²SCAN+rVV10 points that settle a saddle, and its search for lower states, in the DFT code (97 atoms): 1,374 s on 32 vCPUs (AMD EPYC).", "RPBE relaxation of a clean slab, 2 runs (96 atoms): 45 to 466 s each on 16 vCPUs (AMD EPYC).", "RPBE single point of a clean slab, with the search for lower states, in the DFT code (96 atoms): 516 s on 16 vCPUs (AMD EPYC).", "RPBE states of a free atom in the DFT code (1 atoms): 17 s on 8 vCPUs (AMD EPYC).", "RPBE points that settle a minimum, and its search for lower states, in the DFT code, 2 runs (97 atoms): 903 to 3,195 s each on 16 vCPUs (Intel Xeon).", "RPBE points that settle a saddle, and its search for lower states, in the DFT code (97 atoms): 970 s on 16 vCPUs (AMD EPYC)."]}